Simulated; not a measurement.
{"material": "amorphous Ge₃₁Si₁₃In₁₂Se₄₄", "nominal_atomic_percent": {"Ge": 31.0, "In": 12.0, "Se": 44.0, "Si": 13.0}, "how_its_cells_were_made": "A learned potential (a NEP) cooled 6 melts of about 100 atoms (starting temperature 1200 K) at 0.7 K/ps, under 0.3 GPa, and another, PET-MAD, annealed them. VASP, in r²SCAN+rVV10 without spin, then relaxed each glass's atoms and volume at 0 K. The melts were cooled under a load, which was chosen to bring six trial glasses near their measured densities. So fast a quench leaves more disorder than a real glass has, and the composition may really crystallise or unmix.", "cell": "Number 2 of 6. One cell's values scatter about the glass's.", "atoms_in_the_cell": {"Ge": 31, "In": 12, "Se": 44, "Si": 13}, "structure": {"method": "A learned potential's quench, last relaxed in r²SCAN+rVV10 by our DFT code.", "cubic_cell_side_angstrom": 13.811, "positions_angstrom": {"Ge": [[0.29, 4.71, 2.48], [2.33, 1.64, 1.22], [13.47, 5.15, 7.02], [2.46, 4.36, 13.24], [1.16, 6.56, 8.3], [4.17, 9.29, 10.16], [4.56, 6.77, 5.41], [5.5, 11.39, 8.8], [0.32, 5.9, 4.67], [5.64, 7.47, 1.61], [3.54, 5.97, 9.03], [1.04, 1.05, 8.99], [5.66, 9.8, 5.56], [10.94, 12.91, 9.88], [6.4, 9.27, 11.37], [0.11, 5.94, 10.47], [3.47, 7.15, 11.18], [6.14, 3.44, 6.81], [6.11, 9.43, 0.11], [10.88, 2.66, 0.87], [11.85, 7.17, 9.95], [4.75, 0.09, 9.39], [2.7, 4.6, 1.85], [6.3, 7.9, 4.0], [3.19, 7.04, 2.1], [2.38, 7.46, 4.46], [3.73, 10.29, 0.15], [7.0, 5.39, 1.07], [5.14, 2.45, 8.78], [13.37, 2.83, 7.99], [1.48, 6.56, 12.52]], "In": [[1.35, 0.78, 11.56], [3.7, 13.04, 0.71], [13.14, 6.55, 0.62], [4.63, 3.49, 3.24], [6.3, 5.72, 9.4], [6.93, 1.15, 1.84], [9.3, 10.5, 8.55], [1.21, 13.5, 5.08], [4.56, 3.42, 11.98], [8.85, 3.06, 4.38], [9.88, 3.86, 8.68], [0.53, 9.54, 11.76]], "Se": [[11.37, 6.39, 7.73], [0.7, 2.67, 13.25], [6.42, 3.19, 0.21], [11.29, 0.68, 11.77], [4.83, 0.89, 3.32], [11.01, 3.91, 5.51], [0.36, 0.61, 2.27], [9.63, 7.84, 13.24], [8.08, 7.77, 9.86], [3.84, 11.18, 4.7], [4.04, 0.64, 11.75], [13.14, 13.06, 8.45], [5.46, 6.13, 12.09], [7.6, 5.25, 7.08], [7.8, 11.34, 3.43], [12.84, 3.77, 10.35], [9.41, 1.31, 2.58], [0.23, 10.52, 4.27], [2.82, 13.75, 7.89], [11.8, 0.26, 5.22], [10.79, 10.47, 5.66], [6.65, 12.97, 0.15], [6.77, 3.19, 10.35], [3.05, 3.58, 9.44], [9.78, 0.65, 8.3], [12.38, 9.46, 9.26], [12.16, 7.28, 4.25], [3.22, 10.94, 11.64], [10.81, 10.77, 12.4], [0.12, 9.25, 1.05], [4.11, 4.41, 5.81], [1.81, 10.15, 7.52], [0.8, 2.57, 5.55], [9.58, 4.67, 11.92], [10.57, 9.22, 2.09], [0.4, 12.38, 12.71], [7.21, 11.42, 10.63], [5.01, 8.2, 7.28], [11.36, 12.74, 1.37], [7.26, 1.64, 5.87], [7.06, 11.35, 6.73], [10.62, 5.02, 1.85], [8.56, 7.75, 4.82], [7.06, 4.77, 3.42]], "Si": [[9.99, 11.01, 0.74], [0.04, 8.68, 7.61], [9.24, 5.68, 0.17], [12.91, 2.57, 2.38], [12.53, 2.37, 4.64], [9.37, 9.71, 3.97], [9.75, 6.86, 11.19], [2.12, 8.41, 0.48], [2.15, 9.76, 5.27], [7.64, 11.1, 1.09], [11.98, 12.71, 12.98], [11.85, 0.89, 7.44], [12.69, 9.1, 5.49]]}}, "density": {"method": "The volume that VASP's r²SCAN+rVV10 gave after the learned potential's quench.", "known_error": "It was about 4% under the measured density in 32 chalcogenide glasses and films.", "g_per_cm3": 4.71}, "thermal_conductivity": {"method": "Calculated by the harmonic theory of Allen and Feldman, in r²SCAN+rVV10 without spin, by our plane-wave PAW DFT code. That relaxed the cell's atoms again at its volume, to 0.003 eV/Å, and found its force constants by perturbation theory, at 300 eV and Γ. They were interpolated to 4×4×4 wavevectors. The long-ranged forces of the Born charges are left out in this cell, where the filled and empty levels at that k-point, which may be a defect's, lie within 0.5 eV, and the levels there are smeared by 0.05 eV. A mode's diffusivity sums its couplings to the others by the heat flux, and we gave that sum's delta function a Gaussian's standard deviation of 0.44 meV, which is four spacings of the lower half of the modes. The modes have Bose–Einstein statistics, and the structure is frozen at every temperature. Anharmonicity, the long free paths of sound waves, any electrons' heat and a film's interfaces are left out.", "known_error": "It usually reads low, and it failed its check on changes. For about 35 chalcogenide glasses and films at room temperature, it gave a median of about 0.75 of the measured value, and 0.6 to 1.15 for eight in ten. Most bulk selenides read about 0.7, as did Ge₂Sb₂Te₅, the best-measured film, while one laboratory's films and two Te-rich glasses mostly read high. It followed the changes among bulk Ge–Ga–Se glasses, but among like tellurides it did worse than assuming none. Other temperatures are unchecked, and many such glasses soften or crystallise below 600 K.", "at_300_k_w_per_m_k": 0.193, "along_x_y_and_z_at_300_k_w_per_m_k": [0.194, 0.168, 0.217], "by_temperature_w_per_m_k": {"100 K": 0.171, "150 K": 0.184, "200 K": 0.189, "250 K": 0.192, "300 K": 0.193, "400 K": 0.195, "500 K": 0.195, "600 K": 0.196}}, "run_times": ["r²SCAN+rVV10 relaxation, perturbation theory and Allen–Feldman sums in our DFT code (100 atoms): 1,230 s on 16 vCPUs (AMD EPYC)."]}